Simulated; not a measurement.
{"formula": "C24H24Cl6Cu2N4O8", "space_group": "P-1", "property": "band gap", "method": {"name": "HSE06, without phonons or spin–orbit coupling", "program": "dft", "known_error": "In our tests on nine magnetic oxides of copper, HSE06's gap was always wider than the measured one, by 1.4 eV on average."}, "notes": ["Excitations within a partly filled d shell can absorb light far below this gap.", "Coordinates of k are in the reciprocal axes of the conventional cell.", "The remaining notes are on the crystal's structure and ground state.", "r²SCAN+rVV10 can choose the wrong magnetic order, or give one to a crystal that really has none."], "values": {"band_gap_eV": 3.81, "gap_type": "indirect, but nearly direct", "valence_top_at": "zone-boundary point k = (0.5, −0.5, 0)", "conduction_bottom_at": "zone-boundary point k = (0, 0.5, 0)", "least_direct_gap_eV": 3.82, "least_direct_gap_at": "zone-boundary point k = (0, 0.5, 0)", "sizes_of_the_largest_moments_within_atomic_spheres_μB": {"Cu": 0.76}}, "structure": {"cell": {"a": 7.467, "b": 7.776, "c": 13.638, "alpha": 103.65, "beta": 103.55, "gamma": 89.07}, "sites": [["N", "2i", 0.1182, 0.2871, 0.2108], ["N", "2i", 0.1284, 0.2898, 0.3098], ["H", "2i", -0.0033, 0.7503, 0.5793], ["H", "2i", 0.0358, 0.7703, 0.9383], ["H", "2i", 0.0829, 0.3823, 0.6714], ["H", "2i", 0.0987, 0.9294, 0.437], ["H", "2i", 0.1853, 0.053, 0.025], ["H", "2i", 0.211, 1.0183, 0.5705], ["H", "2i", 0.2716, 0.2576, 0.7163], ["H", "2i", 0.2666, 0.4808, 0.7809], ["H", "2i", 0.2939, 0.8775, 0.7077], ["H", "2i", 0.2619, 0.575, 0.2238], ["H", "2i", 0.317, 0.0437, 0.4727], ["H", "2i", 0.4499, 0.1894, 0.1647], ["Cu", "2i", 0.3748, 0.4165, 0.4234], ["C", "2i", 0.0164, 0.7648, 0.6622], ["C", "2i", 0.0342, 0.778, 0.8597], ["C", "2i", 0.1788, 0.8344, 0.7332], ["C", "2i", 0.1886, 0.8469, 0.8375], ["C", "2i", 0.231, 0.3886, 0.705], ["C", "2i", 0.2302, 0.9535, 0.4938], ["C", "2i", 0.2519, 0.6753, 0.1793], ["C", "2i", 0.3235, 0.0287, 0.0144], ["C", "2i", 0.3271, 0.7839, 0.4968], ["C", "2i", 0.3351, 0.4364, 0.6325], ["C", "2i", 0.3487, 0.9244, 0.9203], ["C", "2i", 0.4727, 0.1044, 0.0936], ["O", "2i", 0.2585, 0.6467, 0.4288], ["O", "2i", 0.2656, 0.3806, 0.5364], ["O", "2i", 0.473, 0.7912, 0.5678], ["O", "2i", 0.4853, 0.5264, 0.6719], ["Cl", "2i", 0.0146, 0.7021, 0.1263], ["Cl", "2i", 0.3666, 0.5982, 0.078], ["Cl", "2i", 0.3555, 0.8763, 0.2628]], "relaxed_in": "r²SCAN+rVV10", "starting_structure": "a measured one from the Crystallography Open Database"}, "ground_state": {"method": "r²SCAN+rVV10", "program": "dft", "energy_above_hull_meV_per_atom": 301, "band_gap_eV": 1.43, "magnetic_order": "antiferromagnetic"}, "notes_on_the_results": {"notes": ["The remaining notes are on the crystal's structure and ground state.", "Its volume ends 6% smaller than in the measured structure from which it began. The calculation leaves out thermal and zero-point expansion."]}, "run_times": {"this_property": ["HSE06 single point with band energies (68 atoms, 12 k-points, bands at 6 k-points, spin-polarised): 2.3 min on 32 vCPUs (AMD EPYC)."]}}